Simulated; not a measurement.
{"formula": "K2PuSi2O6", "space_group": "R-3m", "property": "effective masses", "method": {"name": "r²SCAN without spin–orbit coupling or phonons, as the bare bands' conductivity masses, averaged over each edge's carriers at 300 K", "program": "The DFT code and BoltzTraP2 26.3.1", "known_error": "We have no test on magnets or on bands as narrow as its electrons', whose masses depend strongly on the functional, and whose real carriers often hop as small polarons."}, "notes": ["A carrier's mass is the harmonic mean over directions.", "The distance to the next band is the least at one k-point, among the states within 0.1 eV of the edge.", "The masses are averaged over magnetic domains.", "The moments are held in their order, which a real crystal may have lost at 300 K. Another order, even of nearly the same energy, can halve or double a heavy mass.", "In reality an actinide's 5f bands are much changed by spin–orbit coupling and by correlation, which are left out, so the figures for any edge that is made of them are only a rough guide.", "The remaining notes are on the crystal's structure and ground state.", "A partly filled 5f shell has several states in r²SCAN, and a calculation can end in one that is up to 0.1 eV per atom above the lowest, with another gap and another ranking of the magnetic orders.", "r²SCAN puts the filled 5f levels of plutonium too high and the empty ones too low, so the real gap may be much wider than r²SCAN's, as it was by 1.5 to 2 eV in our tests of three dioxides.", "r²SCAN can choose the wrong magnetic order, or give one to a crystal that really has none."], "caution": "Some of these results are doubtful; see the notes after them.", "structure": {"cell": {"a": 5.814, "c": 17.85}, "sites": [["K", "6c", 0, 0, 0.2206], ["Pu", "3a", 0, 0, 0], ["Si", "6c", 0, 0, 0.4347], ["O", "18h", 0.1549, 0.8451, 0.5926]], "relaxed_in": "r²SCAN", "starting_structure": "a calculated one from the Alexandria database"}, "values": {"electron_mass_mₑ": 35, "electron_masses_by_direction_mₑ": {"in the ab plane": 37, "along c": 31}, "electron_density_of_states_mass_mₑ": 21, "effective_density_of_conduction_states_at_300_K_per_cm3": 2.5e+21, "distance_to_the_next_conduction_band_of_its_spin_eV": 0.3, "hole_mass_mₑ": 2.1, "hole_masses_by_direction_mₑ": {"in the ab plane": 2.4, "along c": 1.7}, "hole_density_of_states_mass_mₑ": 1.9, "effective_density_of_valence_states_at_300_K_per_cm3": 6.4e+19, "distance_to_the_next_valence_band_of_its_spin_eV": 0.36}, "ground_state": {"method": "r²SCAN", "program": "dft", "energy_above_hull_meV_per_atom": 93, "magnetic_order": "antiferromagnetic"}, "notes_on_the_results": {"notes": ["The gap of these bands, 1.13 eV, is well under HSE06's, 2.75, so their edges may be other states than the real ones, or have other shapes.", "The magnetic cell is twice as large as the crystal's primitive cell. That folds the bands, so the next band can be the same one, brought from another wavevector.", "The remaining notes are on the crystal's structure and ground state.", "The ground state's moments on plutonium are the spins alone, without the orbital moments that spin–orbit coupling brings. The real moments on plutonium, and their order, may be quite different, or they may vanish.", "In its magnetic order, a distortion strains the crystal by up to 0.6%, which is averaged out in the structure that is given."]}, "run_times": {"this_property": ["r²SCAN single point with band energies, 6 runs (22 atoms, 120 k-points, spin-polarised): from 42 s (bands at 169 k-points) to 3.9 min (bands at 320 k-points) on 16 vCPUs, summing to 12 min.", "BoltzTraP2, band interpolation and Boltzmann transport (22 atoms, 10 bands, 214 irreducible k-points): 7 s on 4 vCPUs (AMD EPYC).", "Together these used 3.2 vCPU-hours."]}}